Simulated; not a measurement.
{"material": "amorphous Ga₀.₇Ba₀.₃O₁.₃₅ on 4H-SiC", "family": "amorphous insulators on GaN and silicon carbide", "design": {"channel": "4H-SiC", "host": "Ga", "guest": "Ba", "share": 0.3, "nitrogen": 0}, "what": "band alignment of amorphous Ga₀.₇Ba₀.₃O₁.₃₅ on 4H-SiC(0001)", "method": "The line-up is the mean of 10 stacks in r²SCAN, and the insulator's edges are the median of 6 vibrating cells in dielectric-dependent PBE0. All were quenched with the learned potential PET-MAD. The channel's edges are HSE06's, with spin–orbit coupling. The code is our DFT code, but for the channel's lattice and spin–orbit shift and the permittivity, which are VASP's. The interfaces are abrupt, with no interlayer. A stack has a gap if r²SCAN gives it over 0.3 eV at its one k-point. The others are averaged in, and the barriers are unsound if they are the majority. The optical permittivity is from r²SCAN in VASP.", "check_against_measurements": {"summary": "Barriers for holes were compared with 18 photoemission values from three groups, mostly of simple oxides on GaN. A change of insulator within one group's values was 0.63 eV off, against 1.03 eV for predicting no change, but among the metal oxides alone it was hardly better than predicting no change. Barriers for electrons failed the same check (1.6 eV off, no better than no change), and oxynitrides, the interface's own dipole and the other properties are unchecked.", "properties": {"barrier for holes": {"bar": "missed, with an error in a change of 0.63 eV, where 0.5 was allowed and predicting no change gives 1.03", "least_change_taken_as_resolved": "0.65 eV"}}, "failed": {"barrier for electrons": "an error in a change of 1.63 eV, against a bar of 0.50 and 1.60 for predicting no change"}}, "known_limit": "Against 12 measured cases on GaN and SiC, ten of this method's conduction edges were within about 0.8 eV, as often high as low. MgO's was about 3 eV too low, and that of an oxide of Al and Ti 1.5 eV too high. So a change in the barrier for electrons between insulators was no better than predicting none.", "caveats": ["By our own rule, a cell is partly crystallised if its cations' strongest Bragg peak is over half a perfect crystal's. Glassy ones have 0.15 to 0.4 of it, and some lie between.", "The hybrid's gaps of these glasses can miss those of real films by about 2 eV either way. Silica's is 9.9 eV against a measured 8.9 (Afanas'ev and Stesmans, 2000), and MgO's barriers on GaN are 2.3 eV for holes and 0.1 for electrons, against a measured 1.2 and 2.8 (Supardan and colleagues, 2019)."], "percent_of_stacks_with_a_gap": 100.0, "channel_gap_ev": 3.137, "values": {"electron_barrier_ev": -0.443, "hole_barrier_ev": 2.371, "insulator_gap_ev": 5.065, "density_g_cm3": 4.958, "optical_permittivity": 3.205}, "standard_errors_of_sampling": {"electron_barrier_ev": 0.111, "hole_barrier_ev": 0.125, "insulator_gap_ev": 0.093, "density_g_cm3": 0.044, "optical_permittivity": 0.032}, "partly_crystallised_but_counted_with_the_rest": {"stacks": "0 of 10", "cells_of_the_glass": "0 of 6"}, "definitions": "The barrier for holes is the channel's valence edge less the insulator's, and that for electrons is the insulator's conduction edge less the channel's. By our own rule, the glass's valence edge passes over one filled level for every 20 anions, which in oxides usually puts it 0.2 to 0.7 eV under the highest, and with nitrogen can put it further. Its conduction edge passes over up to as many empty levels that are spread over fewer than ten atoms.", "run_times": ["r²SCAN and HSE06 on the channel's crystal in our DFT code (8 atoms): 8 s on 16 vCPUs (Intel Xeon).", "melt, quench and vibrations of the glass with PET-MAD, 6 runs (113 atoms): 2,467 to 2,678 s each on 4 vCPUs (AMD EPYC).", "r²SCAN relaxation of the glass in our DFT code, 6 runs (113 atoms): 236 to 598 s each on 16 vCPUs (AMD EPYC, Intel Xeon).", "levels of the glass in our DFT code, once with HSE06 and twice with dielectric-dependent PBE0, 6 runs (113 atoms): 511 to 1,018 s each on 16 vCPUs (AMD EPYC, Intel Xeon).", "melt and quench of the insulator on the channel with PET-MAD, 10 runs (281 atoms): 653 to 2,136 s each on 16 vCPUs (AMD EPYC, Intel Xeon).", "r²SCAN relaxation of the stack in our DFT code, 10 runs (377 atoms): 212 to 512 s each on 16 vCPUs (Intel Xeon)."]}